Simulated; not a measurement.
{"formula": "YPdZn", "space_group": "C2/m", "property": "orbital make-up of the electronic states", "method": {"name": "r²SCAN, with Löwdin's projections of the states", "program": "our DFT code", "known_error": "In our tests on 61 crystals, our DFT code and VASP agreed within 0.05 eV on a centre and 1 point on a share nine times in ten, but another choice of orbitals often changes a share by 10 to 60% of itself, and typically moves a centre by 0.1 eV, or by 0.3 for an early metal's d and 0.7 for a metal's p."}, "notes": ["Our DFT code projects the states on free atoms' orbitals, made orthogonal by Löwdin's method, and our own script averages over energy, so counts and shares are approximate.", "A shell's centre is the mean energy of the middle 80% of its filled states, over all its element's atoms, and its marks are the means around their 10% and 90% points. Its count includes its share of the bonds, so a formally empty shell has one too.", "In our tests against measurement (in arXiv:1505.05245 and arXiv:2007.11150), r²SCAN put the d states of Zn and Cd 1.6 to 3.2 eV too high.", "Energies are from the Fermi level, and states are counted down to −12 eV, or −17 for Y 4d and Zn 3d. A shell may have gaps between its marks, so its centre is a mean and needn't be a level. Weight in a distant band can pull a mark far out, and the centre too.", "Densities of states are of both spins, and are converged to about 5%, except beside narrow peaks and in dips. Those at the Fermi level are averaged over about 0.1 eV, so beside a steep edge they take in its tail.", "The rest of the states lies in shells that aren't named, such as most elements' outer s, or in no orbital, as between the atoms. Most metals' empty p shells aren't projected on, so their neighbours' counts and shares take in part of that weight.", "The d shell of Y is wide enough to take in part of the neighbours' states, so its weight in the filled states and at the Fermi level can be too high."], "caution": "The crystal's structure or ground state is in some doubt; see the notes after the results.", "values": {"filled_shells": {"Y 4d": {"electrons_per_atom": 2.2, "centre_eV": -2.26, "lower_mark_eV": -5.3, "upper_mark_eV": -0.2}, "Pd 4d": {"electrons_per_atom": 9.4, "centre_eV": -3.37, "lower_mark_eV": -4.4, "upper_mark_eV": -2.3}, "Zn 3d": {"electrons_per_atom": 10.0, "centre_eV": -7.37, "lower_mark_eV": -7.6, "upper_mark_eV": -7.1}}, "states_at_the_fermi_level_per_eV_per_atom": 0.59, "mean_states_per_eV_per_atom_in_ranges_from_the_fermi_level": {"−1.5 to 0 eV": 0.44, "−0.3 to 0 eV": 0.58, "0 to 0.3 eV": 0.6, "0 to 1.5 eV": 0.69}, "shares_at_the_fermi_level_percent": {"Y 4d": 55, "Pd 4d": 8, "the rest": 36}, "states_at_the_fermi_level_per_eV_per_atom_of_its_element": {"Y 4d": 0.98, "Pd 4d": 0.14, "Zn 3d": 0.009}}, "structure": {"cell": {"a": 9.912, "b": 4.388, "c": 6.871, "beta": 128.42}, "sites": [["Y", "4i", 0.0511, 0, 0.3038], ["Pd", "4i", 0.3326, 0, 0.2886], ["Zn", "4i", 0.3343, 0, 0.8997]], "relaxed_in": "r²SCAN", "starting_structure": "a calculated one from the Alexandria database"}, "ground_state": {"method": "r²SCAN", "program": "our DFT code", "energy_above_hull_meV_per_atom": 46, "magnetic_order": "none"}, "notes_on_the_results": {"notes": ["Within 1.5 eV of the Fermi level the density of states, per eV and atom and averaged over about 0.1 eV, is highest (0.89) at +1.45 eV. Within 1.5 eV of the Fermi level it is lowest (0.32) at −0.90 eV.", "The remaining notes are on the crystal's structure and ground state.", "The crystal lies 46 meV per atom above another structure of this formula, one from the Materials Project in space group Pnma."]}, "run_times": {"this_property": ["Our DFT code, r²SCAN single point with density of states (6 atoms, 9×9×9 k-mesh, 17×17×17 k-mesh for the density of states): 71 s on 16 vCPUs (Intel Xeon)."]}}